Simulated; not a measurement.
{"step": "Ti(NH2)I2* + H* → Ti(NH2)I* + HI*", "face": "TiN(100)", "about": "Part of a network of reactions for the thermal atomic layer deposition of TiN on itself. The slab was cut from the crystal at rev-vdW-DF2's lattice (a = 4.230 Å), and is 6.4 Å thick, with its lowest 50% of atoms held and N and Ti outermost. In rev-vdW-DF2 it had the lowest surface energy of 6 endings with the film's own formula, of 6 low-index faces that aren't polar, each in its smallest cell. In rev-vdW-DF2's tests of this slab with Cl, CO and an adatom, a finer k-mesh than the energies' moved an energy of adsorption by up to 0.03 eV (1.4%), a wider cell (where the site was the same) by 0.010 eV (0.5%), and more held layers by 0.12 eV (6.2%), where the percentages are of those energies' mean size. Its low work function can bring the program's warning of density in the vacuum, but 7.5 Å more vacuum moved the energies of NH₃, NH₂ and Br by under 0.001 eV (0.1% of their binding). Vibrations are taken on a rigid slab, so by the reduced mass the stretch of a bond to one of its N, other than H's, can be a quarter or more too low.", "method": "Plane-wave PAW DFT in our DFT code. rev-vdW-DF2 made the structures and vibrations, from starts that learned potentials proposed, and r²SCAN+rVV10, optB88-vdW and RPBE are single points on those structures. optB88-vdW is close kin to rev-vdW-DF2, so their agreement shows little, and RPBE has no dispersion, so it binds large fragments too weakly. A star marks what is adsorbed. Each fragment is alone in its cell on a clean face, where a film that grows is crowded and rough. Energies are electronic, with no zero-point energy unless they say so. The slab is Ti48N48, with its lowest 48 atoms held, in a cell of 1.07 nm² by 22.5 Å, with a dipole correction. Its k-mesh is 2×2 shifted for structures and 3×3 for energies, which are extrapolated from a Gaussian smearing of 0.2 eV. Each energy had a search for lower electronic states. rev-vdW-DF2's also tested for a magnet, and the other methods have spin only where it found one. Wavenumbers are with the slab held still, so by the reduced mass the stretch of a bond to one of its atoms is too low, by up to about half where that atom is much the lighter. Reactants and products are each at their lowest found, and apart, from runs that aren't among those timed here. Atoms count as bonded within 1.22 times the sum of their covalent radii plus 0.1 Å, and hollows of different stacking aren't told apart.", "search": "The learned potential PET-MAD began 18 scans and 40 guesses with the bonds half made, and refined the lowest, which it also tried at 24 other places. Another learned potential climbed from 32 copies of the lowest tops. DFT tried 1 of the lowest paths, and a lower one may exist. Moves between sites and conformers are taken to be faster than the step. One calculator jumped between all these structures, which is the likely cause of any warning on its trajectory's energy.", "known_errors": ["Against 15 barriers of small molecules on Ru, Rh, Ir and NiAl, derived from measurements (three are those of functionals that match molecular beams, one of them RPBE), the mean absolute error was 0.41 eV (46% of the mean size) in rev-vdW-DF2, 0.50 (55%) in r²SCAN+rVV10, 0.35 (39%) in optB88-vdW and 0.16 (18%) in RPBE. On average rev-vdW-DF2 put the 7 from the gas 0.56 eV (77%) too low, the 5 splittings on the surface 0.29 eV (31%) too low and the 3 recombinations 0.28 eV (22%) too high. In rev-vdW-DF2, 29 differences between them of over 0.2 eV (0.87 on average) were 58% off, and 86% had the right sign. So rev-vdW-DF2 missed our pass mark (0.2 eV and 25%, with differences under 50% off and 85% right in sign). RPBE met it. Trends between faces are barely tested. No measured case had a halogen, a precursor or a large ligand, or was on Mo or a silicide.", "In all 26 whole reactions that were checked against tabulated enthalpies (of metal halides, carbonyls and RuO₄), all four methods put the way from the gaseous precursor to the film too far uphill, by a mean 1.6 to 1.9 eV a molecule (47% to 57% of the mean size). Their spread doesn't show this error, and how it's shared among the steps is unknown.", "A random 162 steps were searched again on PET-MAD alone, about three times as hard and from another seed. In rev-vdW-DF2 its top was over 0.1 eV lower (about 14% of a typical barrier) in 24, and that much higher in 11. Only 10 of the lower ones were converged saddles that lead to the products, and those were at most 0.5 eV lower.", "As a test of the program alone, VASP made r²SCAN+rVV10 single points on the same structures for 1099 steps of smaller fragments without spin. Its barriers differed from our DFT code's by a mean 0.004 eV (0.6% of their mean size), and by at most 0.03."], "outcome": "On the lowest proposed path DFT couldn't converge this step's saddle, so the barrier is only an estimate, which may be too high or too low. The top is no stationary point: DFT relaxed it with its reacting coordinates held where PET-MAD's path was highest, and with springs on any other bond within the adsorbate that was about to part. ", "reaction_energy_eV": {"rev-vdW-DF2": 1.82, "r²SCAN+rVV10": 2.14, "optB88-vdW": 1.89, "RPBE": 1.75, "range": "0.39 eV, 21% of their mean size (0.32 eV without RPBE)", "signs": "agree"}, "in_rev-vdW-DF2": {"apart": {"Ti(NH2)I2*": "Ti to 1 N and 4 Ti; I to 1 Ti (×2); N to 1 Ti", "H*": "H to 1 Ti", "Ti(NH2)I*": "Ti to 1 N and 4 Ti; I to 1 Ti; N to 1 Ti", "HI*": "I to 1 Ti"}, "at_the_top": {"bonds_to_the_slab_Å": {"Ti1–N(s)": [1.89], "Ti1–Ti(s)": [2.89, 2.93, 2.98, 3.01], "I2–Ti(s)": [3.09], "I3–Ti(s)": [3.15], "N4–Ti(s)": [2.23]}, "own_bonds_Å": {"Ti1–I2": 2.68, "Ti1–N4": 2.01, "N4–H5": 1.02, "N4–H6": 1.02, "I3–H7": 1.71}, "bader_charge_e": -0.13, "bader_charges_e": {"Ti1": 1.19, "I2": -0.62, "I3": -0.14, "N4": -1.29, "H5": 0.35, "H6": 0.35, "H7": 0.03}, "work_function_eV": {"clean": 3.17, "with_it": 3.62}, "d_band_centre_of_the_bonded_atoms_when_clean_eV": 0.79, "largest_move_of_a_slab_atom_Å": 0.15, "wavenumbers_cm-1": "50i 25 37 48 53 83 93 139 217 233 296 360 423 432 550 569 596 1445 1477 3349 3435", "structure_Å": "Ti1 0.00 0.00 1.89; I2 -2.34 -0.68 3.00; I3 -2.97 3.51 3.02; N4 1.94 0.41 2.19; H5 2.54 -0.31 2.60; H6 2.19 1.31 2.61; H7 -2.66 2.43 1.74; Ti(s) -0.47 2.19 -0.08; Ti(s) 2.11 0.46 -0.03; Ti(s) -2.23 -0.43 -0.08; Ti(s) 0.37 -2.13 -0.08; N(s) -0.07 0.02 0.01; Ti(s) -2.99 3.79 -0.12"}}, "notes": ["In rev-vdW-DF2, r²SCAN+rVV10, optB88-vdW the top lies below the reactants or the products, so the barrier is only the rise to the higher of those."], "run_times": ["a search for a fragment's poses with the learned potential PET-MAD (102 atoms): 315 s on 16 vCPUs (AMD EPYC).", "a search for a step's saddles with the learned potential PET-MAD (103 atoms): 3,915 s on 16 vCPUs (Intel Xeon).", "rev-vdW-DF2 search for a saddle and its ends in our DFT code, with the learned potential PET-MAD choosing the steps, 2 runs (103 atoms): 1,000 to 2,478 s each on 16 vCPUs (AMD EPYC, Intel Xeon).", "rev-vdW-DF2 relaxation of a slab in our DFT code (96 atoms): 72 s on 16 vCPUs (Intel Xeon).", "rev-vdW-DF2 single point on a slab in our DFT code, with a search for lower electronic states, 3 runs (96 to 103 atoms): 50 to 374 s each on 16 vCPUs (AMD EPYC, Intel Xeon).", "r²SCAN+rVV10 single point on a slab in our DFT code, with a search for lower electronic states, 2 runs (96 to 103 atoms): 131 to 335 s each on 16 vCPUs (AMD EPYC, Intel Xeon).", "optB88-vdW single point on a slab in our DFT code, with a search for lower electronic states, 2 runs (96 to 103 atoms): 66 to 105 s each on 16 vCPUs (AMD EPYC, Intel Xeon).", "RPBE single point on a slab in our DFT code, with a search for lower electronic states, 2 runs (96 to 103 atoms): 47 to 56 s each on 16 vCPUs (AMD EPYC, Intel Xeon).", "searches for saddles and their ends with a learned potential, and not DFT (103 atoms): 17 s on one shared H100.", "rev-vdW-DF2 force constants of an adsorbate by finite differences in our DFT code, 2 runs (103 atoms): 328 to 461 s each on 16 vCPUs (AMD EPYC, Intel Xeon)."]}